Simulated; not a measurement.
{"material": "amorphous Al₀.₈Si₀.₂O₁.₆ on InSb", "family": "amorphous insulators on silicon, germanium and other cubic channels", "design": {"channel": "InSb", "host": "Al", "guest": "Si", "share": 0.2, "nitrogen": 0}, "what": "one periodic stack of amorphous Al₀.₈Si₀.₂O₁.₆ and InSb(001), with two interfaces", "formula": "Al64In48O140Sb40Si16", "method": "A stack is periodic, with two abrupt interfaces on InSb(001), and has no native oxide, interlayer, hydrogen or fixed charge. Both of the channel's faces end in In. The insulator has just enough extra anions to take the electrons of the faces' cut bonds. The insulator was melted and quenched between the faces by the learned potential PET-MAD, with every mass set to 25 u, under restraints that keep the channel whole, its back bonds free of anions, the anions apart and the film unpolarised. Then r²SCAN relaxed it for up to about eight steps at one k-point, with the channel's inner planes held, and lined up the two sides by the potentials at their atoms. The insulator's edges are medians over 6 cells of the glass alone, which PET-MAD quenched and r²SCAN relaxed. They are from PBE0 with 1/ε∞ of exact exchange, in one snapshot of PET-MAD's zero-point and 300 K vibrations. The channel's edges are HSE06's at r²SCAN's lattice, with the valence edge raised as spin–orbit coupling raises r²SCAN's. The code is our DFT code, but for the channel's lattice and spin–orbit shift and the glass's ε∞, which are VASP's.", "check_against_measurements": {"summary": "This method failed its check, against internal photoemission from one group on 12 channels and photoemission from seven groups on silicon. Between channels, a change in the insulator's conduction edge over the channel's valence edge was 0.68 eV off (root mean square), where 0.5 was allowed and predicting no change gives 0.70. A change of insulator was 0.69 eV off for electrons, against 0.64, and 0.87 for holes, against 0.92. Without silica, both were about twice as far off as predicting no change. Against internal photoemission, the conduction edges of insulators other than silica lay 0.5 eV too low on silicon, on average, and 0.5 eV too high on germanium. Barriers for holes were 0.7 eV too high on average, and Al₂O₃'s and HfO₂'s on silicon 0.9 to 2.3 eV too high. Nine of the alloy channels weren't compared, SiGe among them. The channel's gap, which the barrier for electrons subtracts, is unchecked, as are the density, the permittivity and the bonds.", "properties": {}}, "caveats": ["The potential feels no long-range field, and it sets where the ions near the interface end up, and so the interface's dipole. Melting eight pairs again in r²SCAN moved their mean barriers by up to 0.7 eV, and the standard errors leave that out.", "A stack has a gap if r²SCAN gives it over 0.3 eV at its one k-point. The others are averaged in, and the mean is unsound if they are the majority.", "By our own rule, a cell is partly crystallised if its cations' strongest Bragg peak is over half a perfect crystal's. Glassy ones have 0.15 to 0.4 of it, and some lie between.", "The hybrid's gaps of these glasses can miss those of real films by about 2 eV either way. Silica's is 9.9 eV against a measured 8.9 (Afanas'ev and Stesmans, 2000)."], "caution": "Some of these results are doubtful; see the notes after them.", "against_photoemission": "This very pair wasn't compared. In the check's Al₂O₃ on InSb, the insulator's conduction edge over the channel's valence edge is 0.12 eV above one group's measured value, and the barrier for holes is 0.94 eV above what follows from that group's gap of the insulator. This design may miss by another amount.", "this_stack": {"electron_barrier_ev": 2.655, "hole_barrier_ev": 4.862, "r2scan_gap_at_one_k_point_ev": 1.071}, "mean_of_all_stacks": {"electron_barrier_ev": 3.478, "hole_barrier_ev": 4.039, "percent_with_a_gap": 100.0}, "partly_crystallised": false, "strongest_bragg_peak_of_the_cations": 0.17, "mean_atom_of_the_channel_faces": {"bonds_to_insulator_anions": 2.375, "bonds_to_insulator_cations": 0.25, "bonds_along_the_face": 0.0, "share_with_under_four_bonds": 0.0}, "largest_force_left_ev_angstrom": 0.07, "quench_ps": 14.1, "structure_from_learned_potential": {"lattice_angstrom": [[13.113, 0.0, 0.0], [0.0, 13.113, 0.0], [0.0, 0.0, 34.468]], "sites_fractional": [["In", 0.0603, 0.0208, 0.4741], ["In", 0.1729, 0.2934, 0.4875], ["In", 0.0124, 0.5523, 0.4761], ["In", 0.3011, 0.8024, 0.4636], ["In", 0.4776, 0.0231, 0.4655], ["In", 0.731, 0.2178, 0.469], ["In", 0.5189, 0.5184, 0.4644], ["In", 0.7162, 0.7544, 0.4854], ["Sb", 0.1025, 0.3995, 0.4241], ["Sb", 0.3486, 0.1605, 0.4301], ["Sb", 0.1425, 0.8864, 0.4193], ["Sb", 0.3802, 0.6345, 0.4228], ["Sb", 0.6334, 0.3713, 0.4249], ["Sb", 0.8919, 0.1157, 0.4305], ["Sb", 0.6193, 0.8845, 0.4293], ["Sb", 0.8547, 0.6425, 0.4331], ["In", 0.9981, 0.2495, 0.3801], ["In", 0.2674, 0.0193, 0.3778], ["In", 0.9969, 0.7486, 0.3835], ["In", 0.252, 0.5008, 0.3796], ["In", 0.4964, 0.2469, 0.3811], ["In", 0.7549, 0.9991, 0.3817], ["In", 0.5093, 0.7573, 0.3787], ["In", 0.7556, 0.5059, 0.381], ["Sb", 0.125, 0.125, 0.3329], ["Sb", 0.375, 0.375, 0.3329], ["Sb", 0.125, 0.625, 0.3329], ["Sb", 0.375, 0.875, 0.3329], ["Sb", 0.625, 0.125, 0.3329], ["Sb", 0.875, 0.375, 0.3329], ["Sb", 0.625, 0.625, 0.3329], ["Sb", 0.875, 0.875, 0.3329], ["In", 0.0, 0.0, 0.2853], ["In", 0.25, 0.25, 0.2853], ["In", 0.0, 0.5, 0.2853], ["In", 0.25, 0.75, 0.2853], ["In", 0.5, 0.0, 0.2853], ["In", 0.75, 0.25, 0.2853], ["In", 0.5, 0.5, 0.2853], ["In", 0.75, 0.75, 0.2853], ["Sb", 0.125, 0.375, 0.2378], ["Sb", 0.375, 0.125, 0.2378], ["Sb", 0.125, 0.875, 0.2378], ["Sb", 0.375, 0.625, 0.2378], ["Sb", 0.625, 0.375, 0.2378], ["Sb", 0.875, 0.125, 0.2378], ["Sb", 0.625, 0.875, 0.2378], ["Sb", 0.875, 0.625, 0.2378], ["In", 0.0, 0.25, 0.1902], ["In", 0.25, 0.0, 0.1902], ["In", 0.0, 0.75, 0.1902], ["In", 0.25, 0.5, 0.1902], ["In", 0.5, 0.25, 0.1902], ["In", 0.75, 0.0, 0.1902], ["In", 0.5, 0.75, 0.1902], ["In", 0.75, 0.5, 0.1902], ["Sb", 0.125, 0.125, 0.1427], ["Sb", 0.375, 0.375, 0.1427], ["Sb", 0.125, 0.625, 0.1427], ["Sb", 0.375, 0.875, 0.1427], ["Sb", 0.625, 0.125, 0.1427], ["Sb", 0.875, 0.375, 0.1427], ["Sb", 0.625, 0.625, 0.1427], ["Sb", 0.875, 0.875, 0.1427], ["In", 0.0067, 0.9921, 0.0941], ["In", 0.2516, 0.2458, 0.0949], ["In", 0.0167, 0.4838, 0.0983], ["In", 0.2454, 0.7576, 0.0933], ["In", 0.4966, 0.0048, 0.0921], ["In", 0.7457, 0.2501, 0.094], ["In", 0.5043, 0.4986, 0.0941], ["In", 0.739, 0.7612, 0.0954], ["Sb", 0.1216, 0.3601, 0.0446], ["Sb", 0.369, 0.129, 0.0436], ["Sb", 0.1134, 0.8628, 0.0423], ["Sb", 0.3862, 0.6363, 0.0489], ["Sb", 0.6305, 0.3801, 0.0443], ["Sb", 0.8566, 0.0991, 0.0503], ["Sb", 0.6146, 0.872, 0.0436], ["Sb", 0.8786, 0.617, 0.0666], ["In", 0.9493, 0.2514, 0.0089], ["In", 0.2465, 0.988, 0.9976], ["In", 0.9858, 0.6973, 0.0049], ["In", 0.2629, 0.4953, 0.0102], ["In", 0.476, 0.2851, 0.9989], ["In", 0.7656, 0.9554, 0.9926], ["In", 0.5292, 0.7146, 0.9908], ["In", 0.7878, 0.5048, 0.0077], ["Al", 0.5991, 0.8449, 0.8353], ["O", 0.8246, 0.5133, 0.7158], ["O", 0.1285, 0.5758, 0.8136], ["O", 0.6792, 0.0309, 0.5511], ["O", 0.6307, 0.7128, 0.736], ["Si", 0.9951, 0.7422, 0.5949], ["O", 0.5517, 0.3054, 0.671], ["Al", 0.7376, 0.4185, 0.7026], ["Al", 0.2412, 0.2365, 0.8548], ["Al", 0.4519, 0.913, 0.7864], ["O", 0.6152, 0.4854, 0.7106], ["O", 0.1419, 0.7431, 0.7644], ["O", 0.1948, 0.9142, 0.8879], ["O", 0.7949, 0.4261, 0.822], ["Al", 0.5071, 0.4238, 0.6887], ["O", 0.1601, 0.1256, 0.5021], ["O", 0.2774, 0.5443, 0.9517], ["O", 0.4106, 0.8913, 0.4932], ["O", 0.6379, 0.162, 0.6392], ["O", 0.8734, 0.8774, 0.6694], ["Si", 0.0331, 0.3772, 0.5566], ["Al", 0.6603, 0.2947, 0.6396], ["Al", 0.8084, 0.4532, 0.7716], ["O", 0.064, 0.9042, 0.5187], ["Al", 0.1232, 0.0545, 0.6308], ["O", 0.5994, 0.5416, 0.8444], ["Al", 0.5406, 0.0655, 0.7393], ["O", 0.5519, 0.9259, 0.7462], ["O", 0.4381, 0.7053, 0.6304], ["O", 0.0701, 0.6978, 0.4731], ["Al", 0.9979, 0.5394, 0.8124], ["O", 0.6171, 0.6205, 0.4964], ["O", 0.7498, 0.7504, 0.9272], ["Al", 0.4674, 0.365, 0.7782], ["Si", 0.5975, 0.3496, 0.5597], ["O", 0.43, 0.8374, 0.6859], ["O", 0.449, 0.4561, 0.511], ["O", 0.3445, 0.0376, 0.8296], ["O", 0.8322, 0.9945, 0.9392], ["O", 0.5392, 0.8229, 0.9414], ["O", 0.9842, 0.8732, 0.5978], ["Al", 0.7184, 0.0175, 0.9058], ["Al", 0.0415, 0.1808, 0.8552], ["Al", 0.3377, 0.2698, 0.7228], ["O", 0.4406, 0.4725, 0.6498], ["Al", 0.4218, 0.8841, 0.5448], ["Al", 0.1914, 0.6681, 0.6315], ["Al", 0.0062, 0.7451, 0.7661], ["O", 0.757, 0.3577, 0.6609], ["Si", 0.4443, 0.3672, 0.8704], ["Al", 0.6801, 0.254, 0.7702], ["Al", 0.2015, 0.0593, 0.8209], ["O", 0.4072, 0.4258, 0.9841], ["Si", 0.3826, 0.1397, 0.7979], ["Al", 0.62, 0.5895, 0.7477], ["Al", 0.4672, 0.6943, 0.8932], ["O", 0.5934, 0.111, 0.8811], ["Al", 0.8029, 0.0885, 0.5509], ["O", 0.1615, 0.0509, 0.9547], ["Al", 0.54, 0.1018, 0.9302], ["Al", 0.4695, 0.0452, 0.8583], ["Si", 0.2455, 0.8037, 0.8868], ["O", 0.6935, 0.8514, 0.799], ["Si", 0.3395, 0.4718, 0.5302], ["O", 0.8681, 0.3788, 0.9855], ["O", 0.6373, 0.4504, 0.5377], ["O", 0.2275, 0.534, 0.7342], ["Al", 0.0072, 0.9625, 0.5595], ["Al", 0.8255, 0.8925, 0.7978], ["O", 0.8198, 0.3603, 0.8991], ["O", 0.4998, 0.5545, 0.7751], ["O", 0.2111, 0.2588, 0.7276], ["O", 0.2943, 0.5851, 0.519], ["O", 0.4298, 0.4582, 0.8992], ["Si", 0.9037, 0.7095, 0.8461], ["O", 0.9459, 0.6778, 0.7292], ["Al", 0.1325, 0.2462, 0.6883], ["O", 0.1449, 0.9601, 0.792], ["O", 0.3997, 0.7441, 0.5511], ["O", 0.9202, 0.3518, 0.5723], ["O", 0.2713, 0.159, 0.5786], ["O", 0.2406, 0.9109, 0.7205], ["O", 0.3496, 0.2909, 0.8702], ["O", 0.1865, 0.1646, 0.6492], ["O", 0.4313, 0.4315, 0.8241], ["Al", 0.8743, 0.3618, 0.8548], ["O", 0.7289, 0.971, 0.6196], ["O", 0.9427, 0.4923, 0.7688], ["Al", 0.4047, 0.509, 0.944], ["O", 0.192, 0.1158, 0.8699], ["O", 0.3414, 0.9515, 0.5745], ["Al", 0.5002, 0.7275, 0.5873], ["Al", 0.0919, 0.7714, 0.5136], ["O", 0.0902, 0.268, 0.5449], ["O", 0.0293, 0.5152, 0.7004], ["O", 0.2282, 0.7699, 0.5181], ["O", 0.0356, 0.7141, 0.553], ["O", 0.7149, 0.198, 0.8174], ["O", 0.8741, 0.0251, 0.8055], ["O", 0.4224, 0.055, 0.765], ["O", 0.2356, 0.6714, 0.5857], ["O", 0.2409, 0.7395, 0.8444], ["Si", 0.9452, 0.1032, 0.6906], ["Al", 0.9202, 0.8942, 0.7195], ["O", 0.4292, 0.1388, 0.6172], ["O", 0.4466, 0.0112, 0.9083], ["O", 0.6996, 0.7874, 0.6124], ["O", 0.2044, 0.542, 0.6491], ["O", 0.8056, 0.1011, 0.8818], ["O", 0.2633, 0.1845, 0.8064], ["O", 0.4219, 0.6325, 0.8474], ["O", 0.2672, 0.3775, 0.5217], ["O", 0.763, 0.344, 0.7462], ["O", 0.7572, 0.6115, 0.5492], ["Al", 0.8161, 0.2765, 0.5724], ["Al", 0.1961, 0.6212, 0.773], ["O", 0.5059, 0.3614, 0.5913], ["O", 0.491, 0.2091, 0.9489], ["O", 0.9059, 0.0199, 0.5375], ["Al", 0.2127, 0.8685, 0.7654], ["O", 0.9189, 0.2348, 0.8412], ["O", 0.6946, 0.3244, 0.5897], ["O", 0.3255, 0.6377, 0.7806], ["Si", 0.4091, 0.4199, 0.61], ["O", 0.0451, 0.8522, 0.6969], ["O", 0.4045, 0.247, 0.7669], ["O", 0.526, 0.9589, 0.8271], ["O", 0.4936, 0.7862, 0.8054], ["O", 0.1831, 0.7153, 0.91], ["O", 0.1232, 0.2976, 0.8607], ["Al", 0.3681, 0.7354, 0.8131], ["O", 0.3708, 0.8022, 0.8962], ["Si", 0.4918, 0.547, 0.8241], ["Al", 0.7266, 0.5449, 0.8319], ["O", 0.6576, 0.873, 0.6886], ["O", 0.9709, 0.873, 0.7715], ["O", 0.0012, 0.0391, 0.6542], ["O", 0.631, 0.1543, 0.7447], ["O", 0.1518, 0.3699, 0.6691], ["Al", 0.9004, 0.3419, 0.9376], ["Al", 0.1427, 0.0317, 0.9072], ["Al", 0.7553, 0.0956, 0.6364], ["O", 0.5558, 0.3212, 0.8688], ["O", 0.9519, 0.6676, 0.8031], ["Al", 0.6458, 0.8095, 0.9098], ["Al", 0.8278, 0.1324, 0.8334], ["Si", 0.2887, 0.6875, 0.5456], ["O", 0.8121, 0.6287, 0.8527], ["O", 0.2586, 0.7454, 0.6666], ["Al", 0.4258, 0.894, 0.9331], ["O", 0.1037, 0.4288, 0.5892], ["O", 0.9841, 0.4454, 0.8478], ["O", 0.0887, 0.0594, 0.5806], ["Al", 0.5996, 0.2128, 0.8466], ["O", 0.8022, 0.8791, 0.7446], ["O", 0.0989, 0.6145, 0.9794], ["O", 0.008, 0.686, 0.8698], ["O", 0.8645, 0.6153, 0.9689], ["O", 0.872, 0.8244, 0.8385], ["O", 0.0698, 0.7223, 0.6315], ["Al", 0.1807, 0.8571, 0.6828], ["Al", 0.7471, 0.8643, 0.6513], ["O", 0.4697, 0.6282, 0.9375], ["O", 0.0235, 0.378, 0.926], ["Al", 0.0081, 0.0108, 0.7834], ["O", 0.5776, 0.7475, 0.8727], ["Si", 0.6429, 0.575, 0.5404], ["O", 0.0165, 0.0864, 0.8935], ["O", 0.0662, 0.1116, 0.8123], ["O", 0.4808, 0.1628, 0.8268], ["O", 0.7894, 0.2103, 0.5273], ["O", 0.3552, 0.49, 0.5779], ["O", 0.4686, 0.0666, 0.5351], ["Al", 0.1548, 0.4905, 0.6935], ["Al", 0.1931, 0.4216, 0.6239], ["Al", 0.0783, 0.4154, 0.8844], ["O", 0.6794, 0.6528, 0.9891], ["Al", 0.6723, 0.8349, 0.745], ["O", 0.1434, 0.5332, 0.8912], ["O", 0.8189, 0.1548, 0.5965], ["Al", 0.5058, 0.1651, 0.6599], ["O", 0.0316, 0.4423, 0.517], ["Al", 0.1648, 0.6001, 0.9375], ["O", 0.8842, 0.7014, 0.6033], ["Al", 0.3716, 0.5607, 0.7408], ["O", 0.4139, 0.4153, 0.7306], ["O", 0.5161, 0.0491, 0.6887], ["O", 0.3798, 0.2174, 0.6793], ["Al", 0.1546, 0.1522, 0.5525], ["O", 0.5809, 0.2507, 0.5344], ["O", 0.0087, 0.2061, 0.6952], ["Al", 0.7737, 0.7195, 0.5777], ["O", 0.1494, 0.9271, 0.641], ["O", 0.9616, 0.03, 0.73], ["Al", 0.1357, 0.6477, 0.8623], ["O", 0.8369, 0.8015, 0.9925], ["Si", 0.3891, 0.7289, 0.6718], ["Al", 0.3808, 0.0758, 0.5741], ["O", 0.8275, 0.1077, 0.6785], ["Si", 0.7804, 0.7075, 0.969], ["O", 0.7439, 0.8184, 0.5421], ["O", 0.719, 0.5538, 0.7796], ["Al", 0.5317, 0.913, 0.6928], ["O", 0.9133, 0.2071, 0.9493], ["O", 0.6419, 0.031, 0.9483], ["O", 0.5893, 0.3375, 0.7868], ["O", 0.5691, 0.6224, 0.5726], ["O", 0.6745, 0.9115, 0.879], ["O", 0.3291, 0.8517, 0.7886], ["Al", 0.5896, 0.1184, 0.5293], ["Al", 0.6716, 0.9022, 0.5761], ["O", 0.3501, 0.8933, 0.9722], ["O", 0.6175, 0.1075, 0.4796], ["Al", 0.9016, 0.0985, 0.9207], ["Si", 0.9375, 0.5569, 0.725], ["Al", 0.0031, 0.896, 0.6499], ["Al", 0.311, 0.2047, 0.6299], ["O", 0.5417, 0.8563, 0.5706], ["O", 0.3092, 0.3421, 0.6193], ["O", 0.4061, 0.6361, 0.7025]]}, "structure_after_r2scan": {"lattice_angstrom": [[13.113, 0.0, 0.0], [0.0, 13.113, 0.0], [0.0, 0.0, 34.468]], "sites_fractional": [["In", 0.0536, 0.0238, 0.4749], ["In", 0.1479, 0.3071, 0.4935], ["In", 0.0136, 0.5441, 0.4745], ["In", 0.2989, 0.8083, 0.465], ["In", 0.4843, 0.0126, 0.4583], ["In", 0.7218, 0.2149, 0.4704], ["In", 0.5132, 0.5142, 0.4668], ["In", 0.7131, 0.7474, 0.4868], ["Sb", 0.1073, 0.3974, 0.4231], ["Sb", 0.3492, 0.1571, 0.4318], ["Sb", 0.1405, 0.8908, 0.4202], ["Sb", 0.3785, 0.637, 0.4258], ["Sb", 0.6278, 0.3701, 0.4263], ["Sb", 0.8862, 0.1182, 0.4319], ["Sb", 0.6257, 0.8752, 0.4278], ["Sb", 0.852, 0.6377, 0.435], ["In", 0.996, 0.2482, 0.3802], ["In", 0.2682, 0.0204, 0.3776], ["In", 0.9953, 0.7479, 0.3849], ["In", 0.2557, 0.5047, 0.3796], ["In", 0.4932, 0.2443, 0.381], ["In", 0.7562, 0.0004, 0.3811], ["In", 0.5057, 0.753, 0.3781], ["In", 0.7525, 0.5031, 0.3814], ["Sb", 0.125, 0.125, 0.3329], ["Sb", 0.375, 0.375, 0.3329], ["Sb", 0.125, 0.625, 0.3329], ["Sb", 0.375, 0.875, 0.3329], ["Sb", 0.625, 0.125, 0.3329], ["Sb", 0.875, 0.375, 0.3329], ["Sb", 0.625, 0.625, 0.3329], ["Sb", 0.875, 0.875, 0.3329], ["In", 0.0, 0.0, 0.2853], ["In", 0.25, 0.25, 0.2853], ["In", 0.0, 0.5, 0.2853], ["In", 0.25, 0.75, 0.2853], ["In", 0.5, 0.0, 0.2853], ["In", 0.75, 0.25, 0.2853], ["In", 0.5, 0.5, 0.2853], ["In", 0.75, 0.75, 0.2853], ["Sb", 0.125, 0.375, 0.2378], ["Sb", 0.375, 0.125, 0.2378], ["Sb", 0.125, 0.875, 0.2378], ["Sb", 0.375, 0.625, 0.2378], ["Sb", 0.625, 0.375, 0.2378], ["Sb", 0.875, 0.125, 0.2378], ["Sb", 0.625, 0.875, 0.2378], ["Sb", 0.875, 0.625, 0.2378], ["In", 0.0, 0.25, 0.1902], ["In", 0.25, 0.0, 0.1902], ["In", 0.0, 0.75, 0.1902], ["In", 0.25, 0.5, 0.1902], ["In", 0.5, 0.25, 0.1902], ["In", 0.75, 0.0, 0.1902], ["In", 0.5, 0.75, 0.1902], ["In", 0.75, 0.5, 0.1902], ["Sb", 0.125, 0.125, 0.1427], ["Sb", 0.375, 0.375, 0.1427], ["Sb", 0.125, 0.625, 0.1427], ["Sb", 0.375, 0.875, 0.1427], ["Sb", 0.625, 0.125, 0.1427], ["Sb", 0.875, 0.375, 0.1427], ["Sb", 0.625, 0.625, 0.1427], ["Sb", 0.875, 0.875, 0.1427], ["In", 0.0046, 0.9939, 0.0944], ["In", 0.2505, 0.2463, 0.0949], ["In", 0.0155, 0.4851, 0.0983], ["In", 0.2426, 0.7594, 0.0936], ["In", 0.4941, 0.0074, 0.0926], ["In", 0.7442, 0.251, 0.0941], ["In", 0.5036, 0.4994, 0.0943], ["In", 0.7364, 0.7633, 0.096], ["Sb", 0.1196, 0.3598, 0.0441], ["Sb", 0.3671, 0.1298, 0.0431], ["Sb", 0.1092, 0.8637, 0.0423], ["Sb", 0.3834, 0.6371, 0.0493], ["Sb", 0.6291, 0.3809, 0.0438], ["Sb", 0.8549, 0.1, 0.0496], ["Sb", 0.6108, 0.874, 0.044], ["Sb", 0.8759, 0.6189, 0.0669], ["In", 0.9505, 0.2518, 0.0084], ["In", 0.2408, 0.9911, 0.9986], ["In", 0.9775, 0.7028, 0.0045], ["In", 0.2659, 0.4903, 0.0119], ["In", 0.4748, 0.2852, 0.9995], ["In", 0.7631, 0.9574, 0.9936], ["In", 0.522, 0.7184, 0.992], ["In", 0.7856, 0.5049, 0.0084], ["Al", 0.5927, 0.8465, 0.836], ["O", 0.8185, 0.5143, 0.7159], ["O", 0.1225, 0.5768, 0.814], ["O", 0.6749, 0.0279, 0.552], ["O", 0.6265, 0.715, 0.7373], ["Si", 0.99, 0.7418, 0.596], ["O", 0.5456, 0.3065, 0.6728], ["Al", 0.7315, 0.4194, 0.7028], ["Al", 0.2346, 0.2385, 0.8547], ["Al", 0.4459, 0.9138, 0.7871], ["O", 0.6091, 0.487, 0.711], ["O", 0.1359, 0.7445, 0.7648], ["O", 0.188, 0.9155, 0.888], ["O", 0.7888, 0.4272, 0.8224], ["Al", 0.5005, 0.4253, 0.6894], ["O", 0.1418, 0.1367, 0.5045], ["O", 0.2711, 0.544, 0.9536], ["O", 0.4092, 0.8976, 0.4936], ["O", 0.6296, 0.1617, 0.6413], ["O", 0.8673, 0.8791, 0.6706], ["Si", 0.0204, 0.3782, 0.5603], ["Al", 0.6526, 0.2941, 0.6409], ["Al", 0.802, 0.4547, 0.772], ["O", 0.0554, 0.9038, 0.5188], ["Al", 0.1168, 0.0551, 0.6321], ["O", 0.5934, 0.5441, 0.8448], ["Al", 0.5334, 0.0673, 0.7405], ["O", 0.5459, 0.9279, 0.7473], ["O", 0.4319, 0.7102, 0.631], ["O", 0.0677, 0.6901, 0.4752], ["Al", 0.9914, 0.5422, 0.8132], ["O", 0.6118, 0.6172, 0.499], ["O", 0.7409, 0.7532, 0.9282], ["Al", 0.4612, 0.3662, 0.7787], ["Si", 0.5835, 0.3448, 0.5611], ["O", 0.4234, 0.8392, 0.6879], ["O", 0.4348, 0.4495, 0.5112], ["O", 0.3378, 0.0408, 0.8307], ["O", 0.8287, 0.9938, 0.9394], ["O", 0.5315, 0.826, 0.9424], ["O", 0.9773, 0.8724, 0.5992], ["Al", 0.7153, 0.0167, 0.9067], ["Al", 0.0353, 0.1829, 0.8557], ["Al", 0.3296, 0.2763, 0.7239], ["O", 0.4311, 0.4712, 0.6511], ["Al", 0.4226, 0.899, 0.5456], ["Al", 0.1874, 0.6701, 0.6318], ["Al", 0.0002, 0.7482, 0.766], ["O", 0.7506, 0.3566, 0.6615], ["Si", 0.4372, 0.3702, 0.8705], ["Al", 0.674, 0.256, 0.7709], ["Al", 0.1948, 0.0608, 0.8215], ["O", 0.4061, 0.426, 0.984], ["Si", 0.376, 0.1415, 0.7986], ["Al", 0.6138, 0.5913, 0.7479], ["Al", 0.46, 0.695, 0.8934], ["O", 0.5862, 0.1133, 0.8811], ["Al", 0.7958, 0.0896, 0.5523], ["O", 0.1559, 0.0527, 0.9551], ["Al", 0.5359, 0.1024, 0.9304], ["Al", 0.4636, 0.0479, 0.859], ["Si", 0.2396, 0.8053, 0.887], ["O", 0.6872, 0.8547, 0.7999], ["Si", 0.3292, 0.4754, 0.5318], ["O", 0.8657, 0.3782, 0.9863], ["O", 0.621, 0.4473, 0.5395], ["O", 0.2226, 0.5353, 0.7341], ["Al", 0.0013, 0.9604, 0.5602], ["Al", 0.8194, 0.8943, 0.7986], ["O", 0.8136, 0.3631, 0.8998], ["O", 0.4939, 0.5575, 0.7754], ["O", 0.2024, 0.2707, 0.7283], ["O", 0.2897, 0.5901, 0.5202], ["O", 0.421, 0.4618, 0.8989], ["Si", 0.8988, 0.7112, 0.8464], ["O", 0.9367, 0.6808, 0.73], ["Al", 0.1239, 0.2503, 0.689], ["O", 0.1388, 0.9615, 0.7928], ["O", 0.3954, 0.7509, 0.5504], ["O", 0.9052, 0.3589, 0.5742], ["O", 0.2634, 0.157, 0.581], ["O", 0.2332, 0.9133, 0.7213], ["O", 0.3428, 0.2934, 0.87], ["O", 0.1788, 0.1653, 0.6514], ["O", 0.4256, 0.434, 0.8242], ["Al", 0.8682, 0.3641, 0.8555], ["O", 0.7229, 0.9719, 0.6208], ["O", 0.9349, 0.4964, 0.7697], ["Al", 0.3986, 0.5107, 0.9444], ["O", 0.1855, 0.1182, 0.8703], ["O", 0.3327, 0.947, 0.578], ["Al", 0.4908, 0.731, 0.587], ["Al", 0.0863, 0.7709, 0.5138], ["O", 0.0809, 0.2685, 0.5559], ["O", 0.025, 0.5191, 0.7026], ["O", 0.2222, 0.7748, 0.5187], ["O", 0.0313, 0.7158, 0.5541], ["O", 0.7084, 0.2005, 0.8182], ["O", 0.8676, 0.0272, 0.8065], ["O", 0.4156, 0.0559, 0.7661], ["O", 0.2337, 0.677, 0.5865], ["O", 0.2349, 0.741, 0.8447], ["Si", 0.9384, 0.1055, 0.6914], ["Al", 0.9135, 0.8968, 0.7204], ["O", 0.4193, 0.139, 0.6201], ["O", 0.4411, 0.0123, 0.9088], ["O", 0.6974, 0.7871, 0.6143], ["O", 0.1982, 0.5438, 0.6495], ["O", 0.7994, 0.1024, 0.8824], ["O", 0.256, 0.1858, 0.8065], ["O", 0.4154, 0.6339, 0.8475], ["O", 0.2498, 0.3847, 0.5269], ["O", 0.7564, 0.3457, 0.7468], ["O", 0.7467, 0.6028, 0.5545], ["Al", 0.8043, 0.2787, 0.5733], ["Al", 0.1893, 0.6217, 0.7731], ["O", 0.4925, 0.357, 0.593], ["O", 0.4871, 0.2094, 0.9494], ["O", 0.8991, 0.0205, 0.5405], ["Al", 0.2064, 0.87, 0.7661], ["O", 0.9122, 0.2367, 0.8422], ["O", 0.682, 0.3233, 0.5909], ["O", 0.3185, 0.6394, 0.7809], ["Si", 0.3981, 0.4206, 0.611], ["O", 0.0383, 0.853, 0.6984], ["O", 0.397, 0.2492, 0.7677], ["O", 0.5181, 0.9594, 0.8282], ["O", 0.4875, 0.7872, 0.8058], ["O", 0.179, 0.716, 0.9103], ["O", 0.1168, 0.2994, 0.8608], ["Al", 0.362, 0.7366, 0.8133], ["O", 0.3647, 0.8038, 0.8963], ["Si", 0.4862, 0.5494, 0.8241], ["Al", 0.7207, 0.5459, 0.8321], ["O", 0.6514, 0.8766, 0.6898], ["O", 0.9646, 0.8755, 0.7725], ["O", 0.9946, 0.0404, 0.6556], ["O", 0.624, 0.1557, 0.7461], ["O", 0.1386, 0.3724, 0.668], ["Al", 0.8944, 0.3421, 0.9381], ["Al", 0.1371, 0.0337, 0.9075], ["Al", 0.7475, 0.0964, 0.6376], ["O", 0.5486, 0.324, 0.8696], ["O", 0.9475, 0.6711, 0.8034], ["Al", 0.6371, 0.8122, 0.9107], ["Al", 0.8211, 0.1345, 0.8341], ["Si", 0.2851, 0.6945, 0.5459], ["O", 0.808, 0.6289, 0.8525], ["O", 0.2527, 0.7463, 0.668], ["Al", 0.4181, 0.8958, 0.9336], ["O", 0.0863, 0.4445, 0.5905], ["O", 0.978, 0.4475, 0.8483], ["O", 0.0826, 0.056, 0.5822], ["Al", 0.5926, 0.2158, 0.8472], ["O", 0.7962, 0.8811, 0.7455], ["O", 0.0877, 0.6198, 0.9783], ["O", 0.0028, 0.6862, 0.8701], ["O", 0.8541, 0.6154, 0.969], ["O", 0.8661, 0.8262, 0.8394], ["O", 0.0653, 0.7231, 0.6326], ["Al", 0.1742, 0.8576, 0.6838], ["Al", 0.7413, 0.8659, 0.6525], ["O", 0.4626, 0.6302, 0.9378], ["O", 0.0174, 0.3769, 0.9258], ["Al", 0.0015, 0.0128, 0.7841], ["O", 0.5701, 0.7499, 0.8734], ["Si", 0.6324, 0.5718, 0.5432], ["O", 0.0109, 0.0875, 0.8936], ["O", 0.0596, 0.1134, 0.8128], ["O", 0.4746, 0.165, 0.8272], ["O", 0.7809, 0.211, 0.5288], ["O", 0.349, 0.4945, 0.5793], ["O", 0.4648, 0.0508, 0.5422], ["Al", 0.1487, 0.4913, 0.6935], ["Al", 0.1805, 0.4256, 0.6231], ["Al", 0.0726, 0.4171, 0.8847], ["O", 0.6709, 0.6569, 0.9906], ["Al", 0.6664, 0.8379, 0.7456], ["O", 0.1389, 0.5341, 0.8917], ["O", 0.8095, 0.1579, 0.598], ["Al", 0.497, 0.1672, 0.6617], ["O", 0.0257, 0.4235, 0.516], ["Al", 0.1596, 0.6013, 0.9384], ["O", 0.8805, 0.6974, 0.6045], ["Al", 0.365, 0.5638, 0.7411], ["O", 0.4074, 0.4169, 0.7315], ["O", 0.5072, 0.0512, 0.6903], ["O", 0.3712, 0.2229, 0.6806], ["Al", 0.1458, 0.1527, 0.5554], ["O", 0.5678, 0.2434, 0.5371], ["O", 0.001, 0.2087, 0.6968], ["Al", 0.768, 0.7147, 0.58], ["O", 0.1419, 0.928, 0.6427], ["O", 0.9548, 0.0323, 0.7309], ["Al", 0.1309, 0.6484, 0.8628], ["O", 0.8313, 0.8019, 0.9928], ["Si", 0.3833, 0.7316, 0.6724], ["Al", 0.3712, 0.0714, 0.5786], ["O", 0.8203, 0.1095, 0.6797], ["Si", 0.7717, 0.7085, 0.9697], ["O", 0.7389, 0.8118, 0.5435], ["O", 0.7121, 0.5545, 0.78], ["Al", 0.5251, 0.9156, 0.6936], ["O", 0.9074, 0.2073, 0.9494], ["O", 0.6381, 0.0318, 0.9486], ["O", 0.5829, 0.3387, 0.7876], ["O", 0.5568, 0.6219, 0.5742], ["O", 0.668, 0.9129, 0.8796], ["O", 0.323, 0.8534, 0.7892], ["Al", 0.579, 0.1108, 0.5311], ["Al", 0.6685, 0.8998, 0.577], ["O", 0.3411, 0.8945, 0.9723], ["O", 0.6083, 0.1037, 0.4816], ["Al", 0.8965, 0.0986, 0.921], ["Si", 0.9304, 0.5597, 0.7257], ["Al", 0.9971, 0.8965, 0.6509], ["Al", 0.302, 0.2075, 0.6315], ["O", 0.5382, 0.8579, 0.5726], ["O", 0.2964, 0.3448, 0.6197], ["O", 0.4018, 0.6387, 0.7031]]}, "definitions": "The barrier for holes is the channel's valence edge less the insulator's, and that for electrons is the insulator's conduction edge less the channel's. By our own rule, the glass's valence edge passes over one filled level for every 20 anions, which in oxides usually puts it 0.2 to 0.7 eV under the highest, and with nitrogen can put it further. Its conduction edge passes over up to as many empty levels that are spread over fewer than ten atoms.", "notes_on_the_results": {"caveats": ["The channel has next to no gap in this calculation, and any that the real one has would lower the barrier for electrons."]}, "run_times": ["r²SCAN and HSE06 on the channel's crystal in our DFT code (8 atoms): 59 s on 16 vCPUs (AMD EPYC).", "melt, quench and vibrations of the glass with PET-MAD, 6 runs (117 atoms): 1,820 to 1,961 s each on 4 vCPUs (AMD EPYC).", "r²SCAN relaxation of the glass in our DFT code, 6 runs (117 atoms): 81 to 266 s each on 16 vCPUs (AMD EPYC).", "levels of the glass in our DFT code, once with HSE06 and twice with dielectric-dependent PBE0, 6 runs (117 atoms): 115 to 319 s each on 16 vCPUs (AMD EPYC).", "melt and quench of the insulator on the channel with PET-MAD, 10 runs (308 atoms): 777 to 3,212 s each on 16 vCPUs (AMD EPYC, Intel Xeon).", "r²SCAN relaxation of the stack in our DFT code, 10 runs (308 atoms): 251 to 1,322 s each on 16 vCPUs (AMD EPYC, Intel Xeon)."]}